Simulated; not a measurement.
{"formula": "C2H2F3KO4S", "space_group": "P2_1/c", "property": "effective masses", "method": {"name": "r²SCAN+rVV10 without spin–orbit coupling or phonons, as the bare bands' conductivity masses, averaged over each edge's carriers at 300 K", "program": "The DFT code and BoltzTraP2 26.3.1", "known_error": "We have no test on bands as narrow as its holes', whose masses depend strongly on the functional, and whose real carriers often hop as small polarons, while in our tests the electrons' masses of 12 semiconductors were 8% off HSE06's."}, "notes": ["The layers lie in the bc plane.", "A carrier's mass is the harmonic mean over directions.", "The distance to the next band is the least at one k-point, among the states within 0.1 eV of the edge.", "Values are capped at 50 mₑ. A heavier mass is only rough, and the interpolation's noise can make it far too light.", "Coordinates of k are in the reciprocal axes of the conventional cell.", "The remaining notes are on the crystal's structure and ground state.", "The gap in r²SCAN+rVV10 is typically 20 to 30% too narrow, by our tests."], "structure": {"cell": {"a": 11.562, "b": 6.97, "c": 8.917, "beta": 107.25}, "sites": [["K", "4e", 0.0681, 0.1679, 0.2109], ["H", "4e", 0.261, 0.6359, 0.466], ["H", "4e", 0.4049, 0.7477, 0.543], ["C", "4e", 0.3331, 0.6698, 0.5729], ["C", "4e", 0.3836, 0.0163, 0.1518], ["O", "4e", 0.076, 0.6851, 0.5931], ["O", "4e", 0.1444, 0.5273, 0.2478], ["O", "4e", 0.1418, 0.5411, 0.9724], ["O", "4e", 0.2909, 0.7191, 0.1809], ["S", "4e", 0.153, 0.6447, 0.117], ["F", "4e", 0.2993, 0.1191, 0.1949], ["F", "4e", 0.4225, 0.1262, 0.0532], ["F", "4e", 0.4763, -0.0107, 0.2823]], "relaxed_in": "r²SCAN+rVV10", "starting_structure": "a measured one from the Crystallography Open Database"}, "values": {"electron_mass_mₑ": 0.84, "electron_masses_by_direction_mₑ": {"at 22° from [101]": 0.72, "along b": 0.84, "at 7° from [10−1]": 0.99}, "electron_mass_within_layers_mₑ": 0.83, "electron_density_of_states_mass_mₑ": 0.82, "effective_density_of_conduction_states_at_300_K_per_cm3": 1.9e+19, "conduction_bottom_at": "Γ", "distance_to_the_next_conduction_band_eV": 0.76, "hole_mass_mₑ": 17, "hole_masses_by_direction_mₑ": {"along c": 6.7, "along b": 32, "normal to the bc plane": "over 50"}, "hole_mass_within_layers_mₑ": 11, "hole_density_of_states_mass_mₑ": 17, "effective_density_of_valence_states_at_300_K_per_cm3": 1.7e+21, "valence_top_at": "near k = (0, 0.42, 0)", "distance_to_the_next_valence_band_eV": 0.0}, "ground_state": {"method": "r²SCAN+rVV10", "program": "dft", "energy_above_hull_meV_per_atom": 221, "magnetic_order": "none"}, "notes_on_the_results": {"notes": ["Holes, whose edge lies at a point near k = (0, 0.42, 0): 6.68 mₑ along c, 31.8 along b and over 10000 normal to the bc plane, with a harmonic mean of 16.5. Within the layers the mass runs from 6.68 mₑ along c to 31.8 along b, with a harmonic mean of 11.0. Their density-of-states mass, with all bands and valleys, is 16.6 mₑ. At the edge's own wavevector, the next band lies 0.01 eV lower. Among the states within 0.1 eV of the edge, that vertical distance falls to zero.", "The remaining notes are on the crystal's structure and ground state.", "Its volume ends 5% smaller than in the measured structure from which it began. The calculation leaves out thermal and zero-point expansion."]}, "run_times": {"this_property": ["r²SCAN+rVV10 single point with band energies, 6 runs (52 atoms, 18 k-points): from 12 s (bands at 1 k-point) to 1.7 min (bands at 258 k-points) on 16 vCPUs (AMD EPYC), summing to 6.0 min.", "BoltzTraP2, band interpolation and Boltzmann transport (52 atoms, 9 bands, 431 irreducible k-points): 4 s on 4 vCPUs (AMD EPYC).", "Together these used 97 vCPU-minutes."]}}